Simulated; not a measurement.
{"formula": "BaIr2P2", "space_group": "I4/mmm", "property": "Raman spectrum", "method": {"name": "harmonic modes at Γ, from force constants by perturbation theory in r²SCAN", "program": "The DFT code, with our own scripts for the modes and their symmetries", "known_error": "In our tests on 8 metals, half of 23 measured Raman lines were met within 2.1%, but three were 13 to 15% off."}, "notes": ["Only a few kinds of bond are examined in naming a mode's motion, so it may also stretch others.", "The lines' areas aren't calculated.", "The k-points can move a metal's low modes far: in our tests a denser mesh raised one by half in one metal, and made a large imaginary one real in another.", "The values leave out spin–orbit coupling.", "The remaining notes are on the crystal's structure and ground state.", "A real form can lie above another if it is made at high pressure or temperature. DFT can also misrank two forms, as r²SCAN puts rutile above anatase, and hcp Co above bcc."], "caution": "Some of these results are doubtful; see the notes after them.", "values": {"lines_allowed_by_symmetry": 4, "strongest_line_cm-1": null, "strongest_line_percent_of_area": null, "strongest_line_efficiency_1e-9_per_cm_per_sr": null, "total_efficiency_1e-9_per_cm_per_sr": null, "lines": [{"frequency_cm-1": 121, "symmetry": "B1g", "kinetic_energy_and_motion": "Ir 100%"}, {"frequency_cm-1": 163, "symmetry": "Eg", "kinetic_energy_and_motion": "Ir 79%, P 21%"}, {"frequency_cm-1": 304, "symmetry": "Eg", "kinetic_energy_and_motion": "P 79%, Ir 21%; stretches Ir–P"}, {"frequency_cm-1": 433, "symmetry": "A1g", "kinetic_energy_and_motion": "P 100%; stretches Ir–P"}], "optical_modes_by_where_symmetry_allows_them": {"Raman": "A1g + B1g + 2Eg", "infrared": "2A2u + 2Eu"}}, "structure": {"cell": {"a": 3.958, "c": 12.758}, "sites": [["Ba", "2a", 0, 0, 0], ["Ir", "4d", 0, 0.5, 0.25], ["P", "4e", 0, 0, 0.3504]], "relaxed_in": "r²SCAN", "starting_structure": "a measured one from the Crystallography Open Database"}, "ground_state": {"method": "r²SCAN", "program": "dft", "energy_above_hull_meV_per_atom": 28, "magnetic_order": "none"}, "notes_on_the_results": {"notes": ["In r²SCAN the crystal has no gap, so any laser would be in resonance.", "A separate calculation of its harmonic spectrum, by frozen waves, found no imaginary mode at its own wavevectors.", "The remaining notes are on the crystal's structure and ground state.", "The crystal lies 28 meV per atom above another structure of this formula, one from Alexandria in space group C2/c."]}, "run_times": {"this_property": ["r²SCAN DFPT Γ-point phonons with their ground state (5 atoms, 972 k-points): 94 s on 16 vCPUs (AMD EPYC)."]}}